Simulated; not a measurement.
{"formula": "La3FeSn", "space_group": "P4mm", "property": "relaxed structure and formation energy", "method": {"name": "r²SCAN", "program": "dft", "known_error": "On alloys and other crystals with few anions or none in our tests, it missed measured formation enthalpies by 0.05 eV per atom and volumes by 1.5% on average. Its competing phases and elements may have used any of our builds. Put on one zero, their energies agreed within 0.13 meV per atom in nine of ten, but about one magnetic run in fifty ended in another state."}, "notes": ["A learned potential took the relaxation's first steps, and DFT finished it. No distortion of lower symmetry was looked for, except any that an order of spins or orbitals brings, so the crystal may be unstable against one.", "The values with spin–orbit coupling rest on a further run, with no atom moved. All the others leave it out.", "The hull is built from a list of measured and predicted phases of these elements, in the same method. Most of those were relaxed by a learned potential and then loosely by DFT, which in a few left the potential's cell as it was.", "In our tests the cohesive energies of 22 transition metals missed by 0.4 eV per atom on average, and a compound carries its elements' errors in proportion.", "The states at the Fermi level are averaged over about 0.1 eV.", "A label such as La1 counts that element's sites, in the structure's order.", "The formation energy is relative to double hcp La, ferromagnetic bcc Fe and grey Sn.", "r²SCAN puts the magnetic metals Cr, Fe and Co too low in energy beside many of their compounds, so one that has been made can seem unstable, most of all where that element is among its competing phases. In our tests, the formation energies of CoSb, Co₂P, Zr₂Co, HfCo₂, FeGe, FeSi and Cr₃Si lay about 0.1 to 0.2 eV per atom above measured ones, but those of Pt's alloys with Cr or Fe (CrPt₃, FePt, FePt₃ and Fe₃Pt) lay about as far below. r²SCAN puts grey tin, the reference for Sn, about 0.1 eV per atom too far below white tin, the metal (against the real difference in Mehl et al., arXiv:2010.07168). So a metal's formation energy can be about 0.1 eV too high for each Sn atom, as our fit to measured intermetallics also finds, with a wide scatter. That changes its energy above the hull only where elemental Sn is a competing phase."], "structure": {"cell": {"a": 5.281, "c": 5.186}, "sites": [["La", "1a", 0, 0, 0], ["La", "2c", 0.5, 0, 0.4844], ["Fe", "1a", 0, 0, 0.4351], ["Sn", "1b", 0.5, 0.5, 0.9789]], "relaxed_in": "r²SCAN", "before_relaxation": {"source": "a calculated one from the Open Quantum Materials Database", "space_group": "P4mm", "cell": {"a": 5.275, "c": 5.221}, "sites": [["La", "1a", 0, 0, 0], ["La", "2c", 0.5, 0, 0.4915], ["Fe", "1a", 0, 0, 0.4527], ["Sn", "1b", 0.5, 0.5, 0.9862]]}}, "values": {"formation_energy_eV_per_atom": -0.35, "energy_above_hull_meV_per_atom": 95, "cohesive_energy_eV_per_atom": 4.29, "band_gap_eV": 0.0, "states_at_fermi_level_per_eV_per_atom": 0.49, "unenhanced_sommerfeld_coefficient_mJ_per_K2_per_mol_of_atoms": 1.15, "density_g_per_cm3": 6.79, "volume_Å3_per_atom": 28.93, "magnetic_order": "none", "formation_energy_with_spin_orbit_eV_per_atom": -0.349, "band_gap_with_spin_orbit_eV": 0.0, "states_at_fermi_level_with_spin_orbit_per_eV_per_atom": 0.49, "dimensions_of_bonding": 3, "is_polar": true, "nearest_neighbours_Å": {"La–Fe": 2.26, "La–Sn": 3.68}, "neighbours": {"La1": "2 Fe at 2.26 and 2.93 Å (180° apart), 8 La (4 at 3.64 and 4 at 3.76 Å) and 4 Sn at 3.74 Å", "La2": "2 Fe at 2.65 Å (169° apart), 8 La (2 at 3.64, 4 at 3.73 and 2 at 3.76 Å) and 4 Sn (2 at 3.68 and 2 at 3.72 Å)", "Fe": "6 La (1 at 2.26, 4 at 2.65 and 1 at 2.93 Å) [octahedron, uneven bonds, angles 84 to 96°]", "Sn": "12 La (4 at 3.68, 4 at 3.72 and 4 at 3.74 Å) [cuboctahedron]"}, "lowest_mixture_of_other_formulas": [{"formula": "La3Sn", "space_group": "Pm-3m", "share_of_atoms": 0.8, "formation_energy_eV_per_atom": -0.556, "structure_is_from": "the Materials Project"}, {"formula": "Fe", "share_of_atoms": 0.2}], "energy_above_that_mixture_meV_per_atom": 95}, "notes_on_the_results": {"notes": ["Another structure of this formula, one from OQMD in space group Pm, is level with the crystal, and has nearly the same volume.", "No lower state came from starting with parallel or opposed spins."]}, "run_times": {"relaxation_and_ground_state": ["The learned potential PET-OMat, first guess at the structure, which DFT may not use (5 atoms): 6 s on 4 vCPUs (Intel Xeon).", "r²SCAN single point, 18 runs: from 5 s (5 atoms, 256 k-points, light settings) to 52 s (10 atoms, 128 k-points, spin-polarised, light settings) on 4 vCPUs, summing to 5.8 min.", "r²SCAN relaxation (5 atoms, 250 k-points, 6 steps): 12 s on 4 vCPUs (AMD EPYC).", "r²SCAN single point with band energies (5 atoms, 320 k-points, bands at 157 k-points): 33 s on 4 vCPUs (Intel Xeon).", "r²SCAN single point with density of states (5 atoms, 128 k-points, 1,024-point k-mesh for the density of states): 21 s on 4 vCPUs (Intel Xeon).", "r²SCAN+SOC single point with density of states (5 atoms, 128 k-points, 1,024-point k-mesh for the density of states): 28 s on 16 vCPUs (Intel Xeon).", "Together these used 35 vCPU-minutes."]}}